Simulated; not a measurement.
{"formula": "YMoN3", "space_group": "Ama2", "property": "phonon spectrum", "method": {"name": "harmonic phonons by finite displacements in r²SCAN", "program": "The DFT code for the forces and phonopy 4.13 for the interpolation, with our own scripts for the force constants and sums", "known_error": "In our tests of r²SCAN on insulators without moments, the highest optical frequency at Γ, without any longitudinal shift, was typically 1.3% from the measured one (91 crystals) and the entropy at 298 K 1.2% (62), with nine in ten within about 6 and 4%, but one soft polar mode was 30% too low."}, "notes": ["The force constants are from frozen waves at 6 distinct wavevectors, on a superlattice that is at least 7 Å across.", "The LO–TO splitting is from Born charges and ε∞ found by perturbation theory with r²SCAN.", "The optical frequencies at Γ are without the shift of the longitudinal modes.", "On a superlattice under 10 Å across the displacements may be off by 5% or more, since it has few of the long waves on which they rest.", "The sums over the modes are given whether or not the crystal survives to each temperature, and leave out anharmonicity and thermal expansion.", "An instability between the calculated wavevectors could be missed, as could a weak one to a uniform strain.", "The Debye temperature is that of a Debye spectrum with the same mean frequency, and can lie far from the usual one, which rests on the sound waves.", "The dispersion's lines are in the reciprocal axes of the conventional cell, and run from Γ up to the wave that doubles the primitive cell. A point with * is interpolated, which is least sure for the lowest branches, and can make a real mode imaginary. At ζ = 0 the longitudinal modes have their shift for that direction. On a superlattice under 10 Å across, a low mode with * can be off by half or more, as one was in our test of HfVGe.", "Wavevectors q are in the reciprocal axes of the conventional cell. After ≡ comes the shortest equivalent one.", "The remaining notes are on the crystal's structure and ground state.", "The gap in r²SCAN is typically 20 to 30% too narrow, by our tests."], "values": {"has_imaginary_modes": false, "highest_frequency_cm-1": 984, "optical_frequencies_at_gamma_cm-1": [79, 110, 115, 158, 172, 176, 189, 202, 214, 278, 322, 323, 325, 370, 394, 394, 411, 483, 501, 538, 542, 542, 726, 752, 754, 889, 930], "highest_longitudinal_frequency_at_gamma_cm-1": 984, "frequencies_at_zone_boundary_cm-1": {"q = (0, 0, 1) ≡ (0, 1, 0)": [56, 62, 66, 98, 112, 126, 138, 161, 176, 187, 203, 246, 263, 329, 336, 340, 348, 386, 408, 408, 479, 508, 542, 568, 600, 721, 754, 800, 922, 932], "q = (1/2, 1/2, 1/2)": [58, 66, 135, 137, 146, 153, 181, 183, 222, 224, 236, 243, 298, 312, 328, 328, 347, 352, 449, 454, 475, 491, 539, 546, 704, 710, 777, 777, 925, 925], "q = (0, 1/2, 1/2)": [61, 74, 102, 106, 128, 131, 153, 161, 176, 186, 200, 224, 269, 311, 327, 341, 355, 389, 400, 434, 457, 486, 526, 543, 560, 754, 780, 806, 919, 976], "q = (1/2, 0, 0)": [65, 65, 147, 147, 158, 158, 199, 199, 233, 233, 239, 239, 288, 288, 349, 349, 351, 351, 438, 438, 496, 496, 548, 548, 701, 701, 770, 770, 916, 916], "q = (1/2, 0, 1) ≡ (1/2, 1, 0)": [85, 85, 142, 142, 152, 152, 206, 206, 226, 226, 250, 250, 312, 312, 327, 327, 340, 340, 437, 437, 480, 480, 551, 551, 711, 711, 771, 771, 916, 916]}, "dispersion_cm-1": {"(ζ, 0, 0)": {"ζ = 0": [0, 0, 0, 79, 110, 115, 158, 172, 176, 189, 202, 214, 278, 322, 325, 370, 394, 394, 411, 428, 483, 501, 538, 542, 726, 752, 754, 757, 889, 930], "ζ = 1/4*": [71, 87, 95, 102, 151, 153, 176, 186, 196, 202, 229, 230, 273, 318, 319, 362, 367, 387, 415, 429, 496, 500, 539, 547, 706, 718, 759, 784, 900, 928], "ζ = 1/2": [65, 65, 147, 147, 158, 158, 199, 199, 233, 233, 239, 239, 288, 288, 349, 349, 351, 351, 438, 438, 496, 496, 548, 548, 701, 701, 770, 770, 916, 916]}, "(0, ζ, 0)": {"ζ = 0": [0, 0, 0, 85, 110, 115, 158, 176, 182, 189, 214, 233, 280, 322, 323, 329, 370, 394, 394, 411, 483, 532, 538, 543, 601, 726, 754, 793, 924, 930], "ζ = 1/2*": [31, 42, 72, 78, 109, 113, 160, 169, 176, 191, 203, 242, 270, 322, 329, 337, 361, 388, 403, 409, 482, 514, 542, 559, 601, 723, 754, 797, 923, 931], "ζ = 1": [56, 62, 66, 98, 112, 126, 138, 161, 176, 187, 203, 246, 263, 329, 336, 340, 348, 386, 408, 408, 479, 508, 542, 568, 600, 721, 754, 800, 922, 932]}, "(0, 0, ζ)": {"ζ = 0": [0, 0, 0, 79, 115, 117, 158, 172, 176, 202, 214, 247, 278, 322, 323, 325, 370, 394, 394, 420, 492, 501, 542, 543, 558, 752, 754, 812, 889, 984], "ζ = 1/2*": [62, 74, 98, 106, 128, 131, 150, 161, 179, 188, 200, 225, 267, 314, 327, 337, 355, 388, 401, 436, 465, 475, 533, 543, 556, 754, 778, 808, 919, 975], "ζ = 1": [56, 62, 66, 98, 112, 126, 138, 161, 176, 187, 203, 246, 263, 329, 336, 340, 348, 386, 408, 408, 479, 508, 542, 568, 600, 721, 754, 800, 922, 932]}}, "density_of_states": {"bin_width_cm-1": 50, "percent_of_modes": [0, 8, 9, 11, 11, 3, 10, 7, 6, 7, 5, 2, 1, 2, 4, 6, 0, 0, 5, 1]}, "mean_frequency_cm-1": 385, "mean_frequency_by_element_cm-1": {"Y": 152, "Mo": 269, "N": 502}, "debye_temperature_of_the_mean_frequency_K": 739, "widest_gap_cm-1": 76, "branch_groups": [{"branches": 12, "range_cm-1": [0, 251], "kinetic_energy_percent": {"Y": 48, "Mo": 33, "N": 19}}, {"branches": 16, "range_cm-1": [263, 813], "kinetic_energy_percent": {"N": 86, "Mo": 12}}, {"branches": 2, "range_cm-1": [889, 984], "kinetic_energy_percent": {"N": 94}}], "zero_point_energy_meV_per_atom": 71.7, "vibrational_free_energy_meV_per_atom": {"50 K": 71, "100 K": 70, "200 K": 61, "298 K": 44, "600 K": -41, "1000 K": -209}, "vibrational_entropy_J_per_K_mol_atoms": {"50 K": 1.4, "100 K": 5.0, "200 K": 12.8, "298 K": 19.4, "600 K": 34.0, "1000 K": 46.0}, "isochoric_heat_capacity_J_per_K_mol_atoms": {"50 K": 3.0, "100 K": 7.9, "200 K": 14.6, "298 K": 18.4, "600 K": 22.7, "1000 K": 24.1}, "isochoric_specific_heat_at_298_K_J_per_g_K": 0.406, "mean_on_site_force_constant_N_per_m": {"Y": 154, "Mo": 609, "N": 252}, "rms_displacement_along_one_axis_at_298_K_Å": {"Y": 0.083, "Mo": 0.058, "N": 0.085}, "rms_displacement_along_one_axis_at_0_K_Å": {"Y": 0.039, "Mo": 0.031, "N": 0.057}, "rms_displacement_by_axis_at_298_K_Å": {"Y": {"a": 0.065, "b": 0.099, "c": 0.081}, "Mo": {"a": 0.056, "b": 0.058, "c": 0.061}, "N": {"a": 0.074, "b": 0.094, "c": 0.086}}}, "structure": {"cell": {"a": 3.741, "b": 14.45, "c": 5.405}, "sites": [["Y", "4b", 0.25, 0.1676, 0], ["Mo", "4b", 0.25, 0.4114, 0.0508], ["N", "4b", 0.25, 0.0551, 0.6482], ["N", "4b", 0.25, 0.3028, 0.2301], ["N", "4b", 0.25, 0.3852, 0.7298]], "relaxed_in": "r²SCAN", "starting_structure": "a calculated one from the Alexandria database"}, "ground_state": {"method": "r²SCAN", "program": "dft", "energy_above_hull_meV_per_atom": 34, "magnetic_order": "none"}, "notes_on_the_results": {"notes": ["The zone's boundary is listed only where a wave doubles the cell. The softest mode there has 45% of its kinetic energy on Y, 35% on Mo and 20% on N, and moves the atoms mostly along c.", "The remaining notes are on the crystal's structure and ground state.", "The crystal lies 34 meV per atom above another structure of this formula, one from the Materials Project in space group C2/c."]}, "run_times": {"this_property": ["r²SCAN single point, 21 runs (10 atoms, 192 k-points): 14 to 24 s each on 4 vCPUs, summing to 6.7 min.", "r²SCAN single point, 61 runs (20 atoms, 96 k-points): 8 to 19 s each on 16 vCPUs, summing to 13 min.", "r²SCAN DFPT permittivity and Born charges with their ground state (10 atoms, 96 k-points, further k-points of its own for the field's response): 16 s on 16 vCPUs (AMD EPYC).", "phonopy, phonon spectrum and thermal properties from given force constants (10 atoms): 3 s on 4 vCPUs (AMD EPYC).", "phonopy, phonon density of states from given force constants (10 atoms): 3 s on 4 vCPUs (AMD EPYC).", "phonopy, phonon dispersion from given force constants (10 atoms): 2 s on 4 vCPUs (AMD EPYC).", "Together these used 3.9 vCPU-hours."]}}